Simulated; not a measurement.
{"material": "amorphous SiO₂/largely crystalline HfO₂ with an oxide layer of Hg, at 3.6×10¹⁴ cations/cm²", "family": "thinner and thicker dipole layers between amorphous silica and largely crystalline hafnia", "design": {"dopant": "Hg", "codopant": null, "share": 50, "cations": 4}, "added_cations_1e14_per_cm2": {"Hg": 3.63}, "method": "Learned potentials made this structure. NEP89 quenched the two films, and PET-MAD relaxed them, and then, with every mass set to 25 u, melted the middle of the stack at 5000 K, held it at 3200 K for 4.5 ps, cooled it to 1400 K in 9 ps and then to 100 K, and relaxed it. r²SCAN at 500 eV (PAW, Γ point, dipole correction) then relaxed it for up to 12 steps, towards 0.12 eV/Å. Atoms tagged 0 stayed where the potentials put them, and those tagged 2 moved as one body. The undoped stacks' and crystalline oxides' values were calculated beforehand in the DFT code, with the same PAW files. A threshold shift is the vacuum step of a blank, which is the same stack with a layer of HfO₂, less this stack's. The blank's layer has as many cations as this one. What HSE06 adds to the blank is taken from a blank with eight. No cell was tested for whether bonds still join the silica to the hafnia.", "check_against_measurements": "At this dose the method failed its check. With La, Al and Y, mean shifts from the blank were 0.165 V off, where predicting no shift gives 0.166, though the three came out in the measured order. From the stack with no layer, which wasn't the check's zero, they were 0.05 V off. The measured values were interpolated or scaled from other doses, and the other elements and quantities are unchecked at this one. No measured shift was compared for Hg.", "limits": "There is no silicon channel, gate metal or fixed charge, and the layer was put at the interface by hand. The potentials have no explicit long-range electrostatics. PET-MAD's energies favour large dipoles more than r²SCAN's do, so it probably exaggerates differences between layers. The slab's free faces can set its gap. The melt's height is fixed by an assumed volume for each oxide, which the added thickness mostly repeats.", "note": "This is one small glass. Its step scatters from glass to glass by 0.6 to 1.2 V, depending on the layer, so only the mean of many is a prediction. A state's shares are as the DFT code divides it among the atoms, and another division would give other shares.", "zero_of_the_shifts": "The blank only adds HfO₂ to HfO₂, which should shift nothing, yet its vacuum step lies 0.21 ± 0.05 V from that of the stack with no layer, for an unknown cause. So the zero of these shifts is unsure by about that much, and those from the blank were mostly more negative than the measured ones.", "threshold_shift_of_all_cells_V": {"mean": -0.625, "standard_error": 0.087, "cells": 96, "mean_from_the_stack_with_no_layer": -0.365}, "r2SCAN": {"vacuum_step_hafnia_less_silica_eV": -0.745, "slab_gap_eV": 2.585, "highest_filled_state_shares": {"O": 0.91, "Si": 0.0, "Hf": 0.04, "Hg": 0.05}, "lowest_empty_state_shares": {"O": 0.48, "Si": 0.01, "Hf": 0.04, "Hg": 0.47}, "threshold_shift_V": -1.134, "largest_force_left_eV_per_angstrom": 0.115, "dopants": {"Hg": {"effective_coordination_number": 2.15, "oxygen_bond_angstrom": 2.047, "share_of_its_oxygens_on_Si": 0.43, "share_of_its_oxygens_on_Hf": 0.71}}, "Si_O_Si_bridges": 46, "oxygens_on_one_Si": 4, "O_O_bonds": 0}, "structure_from_the_learned_potentials": {"cell_angstrom": [10.5, 10.5, 28.0], "elements": "O Si Si O O Si Si O O Si O O O O O O Si Si O O O O O Si O O O O O Si O O Si Si Si O O O O O Si O Si O O Si O Si O O O O O O Si Si Si O Si O Si O O O O O Si Si Si O O O O O Hf O O O O O Hf O Hf O Hf O O O O Hf O O O O O Hf O Hf Hf O Hf O O Hf Hf O O O O Hf O O Hf O O Hf Hf O Hf Hf O Hf Hf O O O Hf O O O O Hf O Hf O O Hf Hf O O O O O O O O Hg O Hg O Hg Hg", "tags": "10001001011011011111001100001111101001110010110010011001110010110010011122221221212122121122222112222121121211221221121211111121211221122211111111111111", "positions_angstrom": [[1.878, 2.817, 11.051], [0.858, 0.258, 6.697], [0.683, 7.931, 6.349], [0.767, 7.976, 7.979], [8.464, 4.915, 12.171], [5.648, 7.048, 6.603], [1.409, 3.101, 6.762], [4.039, 6.488, 12.637], [6.904, 7.275, 5.551], [4.371, 2.61, 13.919], [10.335, 9.543, 12.18], [8.52, 2.298, 8.224], [4.955, 2.57, 12.353], [5.178, 0.188, 11.578], [2.857, 6.079, 8.069], [2.314, 9.935, 12.825], [1.319, 5.983, 11.735], [5.12, 1.697, 10.986], [0.098, 5.117, 11.076], [1.788, 9.003, 10.406], [10.346, 3.455, 6.504], [1.143, 9.414, 5.815], [2.729, 2.668, 13.67], [9.179, 9.084, 11.155], [4.306, 6.373, 5.948], [8.108, 4.556, 7.003], [7.948, 8.412, 7.636], [8.141, 2.042, 5.751], [8.73, 7.532, 11.441], [7.753, 2.681, 9.618], [8.99, 4.706, 15.212], [2.107, 6.345, 10.418], [5.154, 6.89, 11.587], [8.178, 8.204, 6.015], [6.308, 9.619, 11.176], [1.36, 10.481, 8.22], [1.685, 6.778, 5.821], [3.924, 1.834, 9.866], [6.288, 9.335, 9.601], [1.169, 7.4, 12.503], [8.206, 0.493, 6.305], [6.148, 6.028, 7.752], [9.664, 3.929, 11.709], [6.993, 0.261, 7.4], [1.964, 4.908, 12.774], [1.35, 8.972, 12.004], [1.627, 2.932, 8.349], [8.802, 3.104, 6.828], [9.839, 9.313, 9.68], [5.395, 8.51, 7.333], [6.852, 3.969, 9.254], [8.983, 2.895, 10.665], [4.573, 6.806, 10.062], [9.749, 0.4, 6.819], [2.838, 5.842, 6.475], [2.71, 2.936, 9.659], [8.026, 6.11, 11.103], [6.474, 5.991, 11.507], [6.639, 9.308, 8.068], [1.596, 1.596, 6.129], [1.699, 3.297, 12.603], [2.412, 4.269, 6.189], [5.762, 8.346, 11.993], [6.602, 1.756, 10.278], [9.667, 7.594, 5.826], [8.064, 9.692, 5.31], [3.352, 5.883, 9.558], [0.899, 9.18, 9.07], [7.376, 5.182, 8.32], [8.253, 5.967, 9.471], [0.072, 3.124, 12.805], [3.596, 4.295, 9.699], [4.576, 6.479, 20.879], [4.246, 8.228, 22.69], [3.098, 9.979, 22.264], [7.055, 4.729, 22.643], [8.668, 2.734, 17.018], [9.499, 8.232, 22.687], [7.098, 9.982, 20.684], [0.659, 2.907, 17.023], [0.434, 1.229, 21.157], [5.966, 4.724, 19.038], [5.691, 4.728, 21.165], [8.478, 8.222, 18.894], [3.101, 2.978, 22.261], [1.803, 4.734, 22.64], [3.445, 3.038, 16.979], [7.104, 6.473, 20.682], [5.952, 3.026, 17.077], [7.302, 10.025, 18.585], [4.574, 2.979, 20.87], [4.572, 9.982, 20.879], [9.825, 6.482, 20.874], [1.801, 1.229, 22.63], [9.498, 4.734, 22.69], [2.136, 9.965, 18.506], [3.219, 1.217, 18.668], [8.354, 6.479, 22.267], [5.689, 1.231, 21.168], [9.496, 1.225, 22.685], [8.352, 2.98, 22.272], [8.432, 7.103, 16.602], [1.848, 2.983, 20.677], [2.065, 2.989, 18.521], [4.651, 4.658, 17.406], [7.104, 2.98, 20.685], [3.461, 9.966, 16.894], [9.824, 2.983, 20.881], [0.728, 1.229, 19.036], [9.894, 1.188, 17.51], [9.818, 9.979, 20.869], [7.057, 8.229, 22.635], [9.856, 4.543, 16.96], [1.848, 9.976, 20.676], [1.853, 6.478, 20.677], [7.318, 2.949, 18.552], [7.273, 6.536, 18.544], [4.243, 1.234, 22.689], [4.685, 8.332, 17.281], [3.1, 6.478, 22.265], [5.025, 4.011, 14.558], [4.638, 1.264, 17.117], [1.918, 6.394, 18.489], [5.811, 6.442, 17.12], [0.702, 4.692, 18.972], [3.169, 8.108, 18.601], [0.439, 4.733, 21.162], [5.07, 8.282, 15.125], [1.805, 8.231, 22.634], [8.705, 10.025, 17.028], [0.702, 8.196, 19.03], [8.352, 9.978, 22.266], [7.054, 1.233, 22.644], [9.895, 8.319, 17.458], [5.923, 8.26, 18.985], [4.245, 4.725, 22.684], [0.438, 8.233, 21.159], [5.686, 8.23, 21.165], [8.429, 4.868, 18.369], [5.951, 1.26, 18.948], [3.296, 6.232, 16.657], [8.498, 1.2, 18.973], [0.681, 9.965, 17.094], [5.948, 9.998, 17.087], [7.854, 9.962, 11.521], [4.67, 1.397, 14.952], [7.07, 7.855, 15.312], [3.229, 4.786, 18.81], [3.562, 6.176, 14.593], [0.423, 6.471, 17.067], [7.091, 4.267, 14.773], [3.871, 9.434, 13.946]]}, "structure_after_r2SCAN": {"cell_angstrom": [10.5, 10.5, 28.0], "elements": "O Si Si O O Si Si O O Si O O O O O O Si Si O O O O O Si O O O O O Si O O Si Si Si O O O O O Si O Si O O Si O Si O O O O O O Si Si Si O Si O Si O O O O O Si Si Si O O O O O Hf O O O O O Hf O Hf O Hf O O O O Hf O O O O O Hf O Hf Hf O Hf O O Hf Hf O O O O Hf O O Hf O O Hf Hf O Hf Hf O Hf Hf O O O Hf O O O O Hf O Hf O O Hf Hf O O O O O O O O Hg O Hg O Hg Hg", "tags": "10001001011011011111001100001111101001110010110010011001110010110010011122221221212122121122222112222121121211221221121211111121211221122211111111111111", "positions_angstrom": [[1.884, 2.777, 11.0], [0.858, 0.258, 6.697], [0.683, 7.931, 6.349], [0.767, 7.976, 7.979], [8.438, 4.908, 12.11], [5.648, 7.048, 6.603], [1.409, 3.101, 6.762], [4.016, 6.345, 12.395], [6.904, 7.275, 5.551], [4.352, 2.484, 13.782], [10.294, 9.508, 12.195], [8.52, 2.298, 8.224], [4.919, 2.588, 12.216], [5.136, 0.173, 11.502], [2.857, 6.079, 8.069], [2.232, 9.908, 12.877], [1.29, 5.952, 11.7], [5.102, 1.674, 10.888], [0.071, 5.083, 11.044], [1.765, 8.999, 10.42], [10.346, 3.455, 6.504], [1.143, 9.414, 5.815], [2.711, 2.592, 13.591], [9.158, 9.085, 11.139], [4.306, 6.373, 5.948], [8.108, 4.556, 7.003], [7.948, 8.412, 7.636], [8.141, 2.042, 5.751], [8.725, 7.527, 11.405], [7.741, 2.669, 9.604], [9.046, 4.37, 14.805], [2.068, 6.325, 10.382], [5.16, 6.88, 11.452], [8.178, 8.204, 6.015], [6.291, 9.612, 11.163], [1.36, 10.481, 8.22], [1.685, 6.778, 5.821], [3.925, 1.817, 9.757], [6.306, 9.31, 9.596], [1.146, 7.362, 12.484], [8.206, 0.493, 6.305], [6.148, 6.028, 7.752], [9.638, 3.903, 11.694], [6.993, 0.261, 7.4], [1.918, 4.854, 12.726], [1.312, 8.948, 12.014], [1.627, 2.932, 8.349], [8.802, 3.104, 6.828], [9.834, 9.334, 9.675], [5.395, 8.51, 7.333], [6.852, 3.969, 9.254], [8.948, 2.858, 10.672], [4.554, 6.851, 9.943], [9.749, 0.4, 6.819], [2.838, 5.842, 6.475], [2.719, 2.93, 9.623], [8.048, 6.106, 11.038], [6.483, 5.999, 11.359], [6.639, 9.308, 8.068], [1.596, 1.596, 6.129], [1.679, 3.238, 12.545], [2.412, 4.269, 6.189], [5.739, 8.319, 11.94], [6.59, 1.712, 10.206], [9.667, 7.594, 5.826], [8.064, 9.692, 5.31], [3.336, 5.878, 9.55], [0.899, 9.18, 9.07], [7.376, 5.182, 8.32], [8.308, 5.957, 9.418], [0.06, 3.059, 12.744], [3.598, 4.293, 9.705], [4.622, 6.108, 20.428], [4.292, 7.858, 22.239], [3.144, 9.608, 21.814], [7.101, 4.358, 22.193], [8.734, 2.393, 16.588], [9.546, 7.861, 22.237], [7.144, 9.612, 20.234], [0.727, 2.552, 16.559], [0.48, 0.858, 20.707], [6.021, 4.36, 18.584], [5.737, 4.358, 20.715], [8.543, 7.852, 18.439], [3.147, 2.608, 21.811], [1.849, 4.364, 22.19], [3.5, 2.659, 16.582], [7.15, 6.102, 20.232], [6.021, 2.642, 16.673], [7.378, 9.653, 18.142], [4.62, 2.608, 20.42], [4.618, 9.611, 20.429], [9.871, 6.112, 20.424], [1.848, 0.858, 22.18], [9.545, 4.364, 22.24], [2.162, 9.604, 18.069], [3.263, 0.847, 18.272], [8.4, 6.109, 21.817], [5.735, 0.86, 20.718], [9.543, 0.854, 22.235], [8.398, 2.609, 21.822], [8.498, 6.747, 16.144], [1.894, 2.612, 20.227], [2.105, 2.629, 18.082], [4.709, 4.288, 16.957], [7.15, 2.609, 20.235], [3.513, 9.603, 16.479], [9.87, 2.612, 20.431], [0.762, 0.863, 18.571], [9.943, 0.824, 17.032], [9.864, 9.608, 20.418], [7.104, 7.858, 22.185], [9.935, 4.185, 16.555], [1.894, 9.606, 20.226], [1.899, 6.108, 20.227], [7.39, 2.594, 18.12], [7.337, 6.171, 18.101], [4.289, 0.863, 22.239], [4.726, 7.939, 16.904], [3.147, 6.107, 21.815], [5.0, 3.85, 14.508], [4.703, 0.893, 16.785], [1.974, 6.046, 18.067], [5.889, 6.068, 16.66], [0.741, 4.322, 18.52], [3.216, 7.777, 18.232], [0.485, 4.362, 20.712], [5.132, 7.981, 14.762], [1.851, 7.86, 22.184], [8.753, 9.656, 16.57], [0.743, 7.837, 18.572], [8.398, 9.608, 21.816], [7.101, 0.863, 22.194], [9.954, 7.951, 16.985], [5.985, 7.872, 18.545], [4.291, 4.354, 22.234], [0.484, 7.862, 20.709], [5.733, 7.86, 20.715], [8.493, 4.512, 17.943], [6.009, 0.894, 18.53], [3.356, 5.991, 16.353], [8.556, 0.83, 18.506], [0.737, 9.594, 16.63], [5.994, 9.638, 16.683], [7.831, 9.952, 11.525], [4.715, 1.151, 14.612], [7.128, 7.584, 14.92], [3.27, 4.425, 18.36], [3.544, 6.038, 14.325], [0.496, 6.099, 16.621], [7.104, 4.041, 14.557], [3.906, 9.333, 13.814]]}, "run_times": ["melt and quench of 2 cells with the learned potential PET-MAD, 64 runs (152 atoms): 1,968 to 5,319 s each on 4 vCPUs (AMD EPYC, Intel Xeon).", "r²SCAN relaxation, 122 runs (152 atoms): 125 to 1,780 s each on 16 vCPUs (AMD EPYC, Intel Xeon).", "HSE06 single point, 4 runs (152 atoms): 335 to 426 s each on 16 vCPUs (AMD EPYC)."]}